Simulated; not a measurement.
{"formula": "CrCl2F4", "space_group": "C2/m", "property": "magnetic ground state among collinear orders", "method": {"name": "r²SCAN+rVV10", "program": "dft", "known_error": "On oxides and halides that come out as metals without a U in our tests, it told rightly whether a magnet has a net moment or is an antiferromagnet in 25 of 44, and gave moments to 32 of 38 that have no magnetic order. Its competing phases and elements may have used any of our builds. Put on one zero, their energies agreed within 0.13 meV per atom in nine of ten, but about one magnetic run in fifty ended in another state."}, "notes": ["The moments are spins alone, and a site's is that within a sphere whose radius is about 0.4 of its atom's shortest bond.", "The polarisation is averaged over about 0.1 eV.", "Moments that are too large can reverse the polarisation's sign, as they do in iron.", "In our tests, without rVV10, r²SCAN made most magnetic metals' net moments too large, a few by over half. A weak moment can be several times too large, and even a large one may not be real.", "Without a U, r²SCAN+rVV10 can turn an insulating oxide or halide with moments into a metal."], "caution": "Some of these results are doubtful; see the notes after them.", "values": {"magnetic_order": "ferromagnetic", "kind_of_order_is_decided_in_this_method": false, "net_moment_μB_per_formula_unit": 2.43, "magnetisation_T": 0.27, "site_moments_μB": {"Cr": 1.94}, "spin_polarisation_at_fermi_level_percent": 85, "list_of_orders": [{"order": "parallel spins", "energy_meV_per_magnetic_atom": 0}, {"order": "spins opposed in none of the Cr–Cr pairs at 2.98 Å, all at 4.92 Å and all at 7.78 Å", "energy_meV_per_magnetic_atom": 0.9}, {"order": "spins opposed in none of the Cr–Cr pairs at 2.98 Å, none at 4.92 Å and all at 7.78 Å", "energy_meV_per_magnetic_atom": 2.8}, {"order": "spins opposed in none of the Cr–Cr pairs at 2.98 Å, all at 4.92 Å and none at 7.78 Å", "energy_meV_per_magnetic_atom": 3.7}, {"order": "spins opposed in all of the Cr–Cr pairs at 2.98 Å, half at 4.92 Å and half at 7.78 Å", "energy_meV_per_magnetic_atom": 33}]}, "structure": {"cell": {"a": 9.371, "b": 2.983, "c": 8.416, "beta": 115.93}, "sites": [["Cr", "2a", 0, 0, 0], ["Cl", "4i", 0.3859, 0, 0.421], ["F", "4i", 0.0917, 0, 0.2368], ["F", "4i", 0.3702, 0, 0.9978]], "relaxed_in": "r²SCAN+rVV10", "starting_structure": "a calculated one from the Alexandria database"}, "ground_state": {"method": "r²SCAN+rVV10", "program": "dft", "energy_above_hull_meV_per_atom": 52}, "notes_on_the_results": {"notes": ["By their coarse meshes of k-points, the list's energies can be several meV off.", "The crystal's relaxation began in space group P-1 with 7 atoms in the primitive cell, and ended within 0.03 Å of the higher symmetry of space group C2/m.", "The magnetic order is undecided, since the lowest states are too close to rank with confidence. One of them has opposed spins and no net moment, and the values are for another.", "No state is clearly lower than this one, of those found from 17 collinear starts. The list's distances and energies, per Cr, are from rougher runs with fewer k-points, on the structure relaxed from parallel spins. With the two compared states relaxed and with the full k-points, the best other state lies 0.1 meV per Cr lower. That is so slight that parallel spins are shown by convention. The list leaves out further states, from +15.3 up."]}}